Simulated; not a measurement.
{"conductor": "MoSi2 (C11b)", "boundary": "(112)[1-10] symmetric tilt boundary", "disorientation_deg": 60, "guest": "P in place of Mo", "series": ["The resistance that guests add to the (112)[1-10] symmetric tilt boundary of MoSi2 (C11b)", "The resistance that P adds to conductors' grain boundaries"], "method": "Landauer transmission at zero bias between two semi-infinite perfect crystals, from plane-wave PAW DFT in our DFT code, in r²SCAN, PBEsol and LAK (the meta-GGA of Lebeda, Aschebrock and Kümmel), all on one structure. The junction's potential comes from a slab of 107 atoms, with about 25 Å or more of each crystal, k-points that span 38 Å or more, a Gaussian smearing of 0.1 eV and no search for lower electronic states. The program then solved that slab again with Fermi–Dirac occupations at 300 K, on k-points that it chose for an error of 1% in the resistance (1024 inequivalent ones in r²SCAN, where the table of runs counts the first run's). Each crystal's potential comes from a bulk run of its own. The plane waves fade out smoothly around 450 eV in r²SCAN, 300 eV in PBEsol and 570 eV in LAK. The conductance per area, G, is averaged over the electrons' energies at 300 K, with the atoms at rest, and is summed over 1,394 inequivalent k-points in r²SCAN, which the program refined. With G₁ and G₂ the perfect crystals' ballistic conductances, the specific resistance is 1/G − (1/G₁ + 1/G₂)/2, a formula that takes the arriving electrons' directions to be randomised. 1 fΩ m² is 10⁻¹⁵ Ω m². Those sizes and methods are of the cell with 4.89 guests per nm². The clean boundary has the same cutoffs, in its own repeat.", "structure_found_by": "The clean boundary is flat, ordered and at 0 K. 1,605 trials on interatomic potentials, ranked by the learned potential PET-MAD, proposed its forms, at the crystal's own composition. r²SCAN relaxed the best in a periodic bicrystal, whose boundaries are about 14 Å apart, and this is the lowest that ended soundly, or the simplest that ties with it. It was then set between two perfect crystals at r²SCAN's lattice, which were held at the offset of that bicrystal's grains, and r²SCAN relaxed the 21 Å between them again, in a slab with about 7 Å or more of each. At 1.22 guests per nm², a learned potential proposed the guest's sites, r²SCAN relaxed 2 of them, and the lowest sound one was taken. Each denser cell starts from that site in a smaller repeat, with no new search, so it needn't be the lowest form at its coverage, and whether it would form wasn't calculated. Every cell was relaxed as a bicrystal with guests at one of its two boundaries, whose grains could part and slide, and then between perfect crystals as the clean one was. The guests are an ordered array, and not a random one. The dilute guest had no moment over 0.1 μB, so no cell has spin.", "tests": "On 15 ordered grain boundaries in 11 conductors, 25 Å of each crystal in the slab changed the resistance by at most 0.5%. Relaxing a region about 10 Å thicker around each of those boundaries changed its resistance by at most 2%. As a second code, SIESTA with TBtrans repeated 200 of our smaller ordered boundaries in PBEsol, on the same structures and by the same formula. Of those, 95 had a guest, and 183 were drawn at random. It gave no result on 2 more. Our DFT code's whole resistance differed from SIESTA's by a median 1.3%, and by at most 20%. In seven null tests, in which the guest was the host's own atom in a shaken supercell, the resistance came within 1.5% of the clean boundary's, and our margin for a real change is twice that. Without the refined run, what the guests add in the main method moved by a median 0.2% of the clean boundary's resistance, and by at most 3%, in 51 cells of 19 cases. A null test at copper's coherent twin was then 3.6% off, so without that run the margin is 7% at a boundary that reflects under a tenth. None of those 51 cells was of this crystal.", "lab_check": "We found no usable measurement of what a known amount of an impurity adds to a boundary's resistance. On elemental metals' clean boundaries this method missed its lab check, as in earlier studies, since real polycrystals resisted up to several times as much.", "the_dilute_site": {"about": "In r²SCAN, PBEsol and RPBE, on r²SCAN's structures, scaled to each method's lattice, at a fixed length and at 0 K. A negative energy favours the boundary over the guest's lowest such site in the bulk. That form was also relaxed in a larger cell, of 432 sites, and these energies count from there. In 20 tests, twice the area moved such an energy by about 0.04 eV on average (3 to 6% of the mean size), and by 0.2 eV at most. The lab check above isn't of these energies.", "sort": "in place of Mo", "distance_from_the_boundary's_plane_A": 0.0, "segregation_energy_eV": {"r²SCAN": -2.54, "PBEsol": -2.35, "RPBE": -2.21}}, "by_coverage": [{"guests_per_nm2": 1.22, "guests'_spacing_along_their_rows_and_between_those_A": [9.1, 9.1], "doubts": ["Some of these results are doubtful; see the notes after them."], "results": {"r²SCAN": {"specific_resistance_fOhm_m2": 23.3, "conductance_per_fOhm_m2": 0.03229, "perfect_crystal's_ballistic_conductance_per_fOhm_m2": 0.13, "percent_of_channels_reflected": 75.1, "program's_estimate_of_the_k_sum's_error_in_the_conductance_percent": 1.0}, "PBEsol": {"specific_resistance_fOhm_m2": 20.2, "conductance_per_fOhm_m2": 0.03691, "perfect_crystal's_ballistic_conductance_per_fOhm_m2": 0.144, "percent_of_channels_reflected": 74.4, "program's_estimate_of_the_k_sum's_error_in_the_conductance_percent": 0.9}, "LAK": {"specific_resistance_fOhm_m2": 26.9, "conductance_per_fOhm_m2": 0.02814, "perfect_crystal's_ballistic_conductance_per_fOhm_m2": 0.116, "percent_of_channels_reflected": 75.8, "program's_estimate_of_the_k_sum's_error_in_the_conductance_percent": 1.0}}, "clean_boundary's_specific_resistance_fOhm_m2": {"r²SCAN": 14.8, "PBEsol": 13.7, "LAK": 16.4}, "added_resistance_fOhm_m2": {"r²SCAN": 8.4, "PBEsol": 6.5, "LAK": 10.5}, "added_as_percent_of_the_clean": {"r²SCAN": 57, "PBEsol": 47, "LAK": 64}, "agreement": "All 3 methods with a value have it raise the resistance, by 47% to 64%.", "in_r²SCAN": {"guest's_neighbours_within_1.25_times_its_shortest_bonds_A": {"Si": [2.41, 2.41, 2.44, 2.44], "Mo": [2.46, 2.46]}, "widening_over_the_clean_boundary_A": 0.08, "grains'_slide_from_the_start_A": 0.0, "largest_change_in_a_distance_under_3.5_A_from_the_start_A": 0.02, "guest's_Bader_charge_e": "left out, as the program doubted its basins"}, "notes_on_the_results": {"doubts": ["In r²SCAN and PBEsol and LAK this cell or the clean one lacks the second, refined self-consistent run, so their difference is less sure.", "That matters more in this crystal. ", "In the transmission's longer slab r²SCAN leaves a force of 0.11 eV/Å on a relaxed atom.", "In r²SCAN, PBEsol and LAK: a crystal has few channels. "]}}, {"guests_per_nm2": 2.44, "guests'_spacing_along_their_rows_and_between_those_A": [6.4, 6.4], "doubts": ["Some of these results are doubtful; see the notes after them."], "results": {"r²SCAN": {"specific_resistance_fOhm_m2": 26.7, "conductance_per_fOhm_m2": 0.02905, "perfect_crystal's_ballistic_conductance_per_fOhm_m2": 0.13, "percent_of_channels_reflected": 77.6, "program's_estimate_of_the_k_sum's_error_in_the_conductance_percent": 1.0}, "PBEsol": {"specific_resistance_fOhm_m2": 24.5, "conductance_per_fOhm_m2": 0.03179, "perfect_crystal's_ballistic_conductance_per_fOhm_m2": 0.144, "percent_of_channels_reflected": 78.0, "program's_estimate_of_the_k_sum's_error_in_the_conductance_percent": 1.0}, "LAK": {"specific_resistance_fOhm_m2": 30.1, "conductance_per_fOhm_m2": 0.02582, "perfect_crystal's_ballistic_conductance_per_fOhm_m2": 0.116, "percent_of_channels_reflected": 77.8, "program's_estimate_of_the_k_sum's_error_in_the_conductance_percent": 1.0}}, "clean_boundary's_specific_resistance_fOhm_m2": {"r²SCAN": 14.8, "PBEsol": 13.7, "LAK": 16.4}, "added_resistance_fOhm_m2": {"r²SCAN": 11.9, "PBEsol": 10.8, "LAK": 13.7}, "added_as_percent_of_the_clean": {"r²SCAN": 80, "PBEsol": 79, "LAK": 84}, "agreement": "All 3 methods with a value have it raise the resistance, by 79% to 84%.", "in_r²SCAN": {"guest's_neighbours_within_1.25_times_its_shortest_bonds_A": {"Si": [2.42, 2.42, 2.43, 2.43], "Mo": [2.48, 2.48]}, "widening_over_the_clean_boundary_A": 0.16, "grains'_slide_from_the_start_A": 0.01, "largest_change_in_a_distance_under_3.5_A_from_the_start_A": 0.18, "guest's_Bader_charge_e": "left out, as the program doubted its basins"}, "notes_on_the_results": {"doubts": ["In r²SCAN and PBEsol and LAK this cell or the clean one lacks the second, refined self-consistent run, so their difference is less sure.", "That matters more in this crystal. ", "In the transmission's longer slab r²SCAN leaves a force of 0.11 eV/Å on a relaxed atom.", "In r²SCAN, PBEsol and LAK: a crystal has few channels. "]}}, {"guests_per_nm2": 4.89, "guests'_spacing_along_their_rows_and_between_those_A": [4.5, 4.5], "doubts": ["Some of these results are doubtful; see the notes after them."], "results": {"r²SCAN": {"specific_resistance_fOhm_m2": 23.8, "conductance_per_fOhm_m2": 0.03171, "perfect_crystal's_ballistic_conductance_per_fOhm_m2": 0.13, "percent_of_channels_reflected": 75.6, "program's_estimate_of_the_k_sum's_error_in_the_conductance_percent": 0.8}, "PBEsol": {"specific_resistance_fOhm_m2": 21.6, "conductance_per_fOhm_m2": 0.03503, "perfect_crystal's_ballistic_conductance_per_fOhm_m2": 0.144, "percent_of_channels_reflected": 75.7, "program's_estimate_of_the_k_sum's_error_in_the_conductance_percent": 0.8}, "LAK": {"specific_resistance_fOhm_m2": 26.0, "conductance_per_fOhm_m2": 0.02889, "perfect_crystal's_ballistic_conductance_per_fOhm_m2": 0.116, "percent_of_channels_reflected": 75.2, "program's_estimate_of_the_k_sum's_error_in_the_conductance_percent": 0.7}}, "clean_boundary's_specific_resistance_fOhm_m2": {"r²SCAN": 14.8, "PBEsol": 13.6, "LAK": 16.3}, "added_resistance_fOhm_m2": {"r²SCAN": 9.1, "PBEsol": 8.0, "LAK": 9.7}, "added_as_percent_of_the_clean": {"r²SCAN": 62, "PBEsol": 59, "LAK": 59}, "agreement": "All 3 methods with a value have it raise the resistance, by 59% to 62%.", "in_r²SCAN": {"guest's_neighbours_within_1.25_times_its_shortest_bonds_A": {"Si": [2.45, 2.45, 2.57, 2.57], "Mo": [2.64, 2.64]}, "widening_over_the_clean_boundary_A": 0.37, "grains'_slide_from_the_start_A": 0.0, "largest_change_in_a_distance_under_3.5_A_from_the_start_A": 0.42, "guest's_Bader_charge_e": -0.76}, "notes_on_the_results": {"doubts": ["In the transmission's longer slab r²SCAN leaves a force of 0.11 eV/Å on a relaxed atom.", "In r²SCAN, PBEsol and LAK: a crystal has few channels. "]}}], "the_boundary": {"about": "In r²SCAN, for the clean boundary in the periodic bicrystal. A bond joins unlike atoms within 3.28 Å. An atom is disturbed if its neighbours lie, as a root mean square, over a tenth of the shortest bond from their places in either grain.", "lattice_constants_A": [3.202, 3.202, 7.818], "energy_J_m2": 1.623, "excess_volume_A3_per_A2": 0.39, "repeat's_area_A2": 20.5, "the_boundary's_plane_is": "a mirror", "disturbed_atoms_per_nm2": 34.2, "net_bonds_missing_per_nm2": 9.8, "shortest_distances_A": {"bicrystal": {"Mo–Mo": 3.16, "Mo–Si": 2.44, "Si–Si": 2.26}, "bulk": {"Mo–Mo": 3.2, "Mo–Si": 2.6, "Si–Si": 2.58}}}, "structure_at_4.89_guests_per_nm2": {"guest's_place_among_the_atoms_between_counted_from_0": 15, "repeat_in_the_plane_A": [[4.528, 0.0, 0.0], [0.0, 4.5174, 0.0]], "lower_crystal": {"fills_the_heights_below_A": 3.787, "vectors_A": [[0.0, 4.5174, 0.0], [-4.528, 0.0, 0.0], [2.264, 1.1347, 1.9591]], "atoms_A": [["Mo", 3.416, 3.958, 6.069], ["Si", 3.416, 1.69, 7.383], ["Si", 3.416, -0.539, 8.673]]}, "atoms_between_A": [["Mo", 1.152, 2.82, 4.107], ["Si", 3.416, 1.703, 4.752], ["Si", 1.152, 0.551, 5.424], ["Mo", 3.416, 3.952, 6.067], ["Si", 1.152, 2.835, 6.714], ["Si", 3.416, 1.684, 7.388], ["Mo", 1.151, 0.562, 8.013], ["Si", 3.42, 3.972, 8.694], ["Si", 1.157, 2.81, 9.338], ["Mo", 3.413, 1.698, 9.978], ["Si", 1.159, 0.546, 10.603], ["Si", 3.395, 3.973, 11.374], ["Mo", 1.135, 2.775, 11.922], ["Si", 3.348, 1.814, 12.661], ["Si", 0.687, 0.439, 13.117], ["P", 2.217, 3.253, 14.288], ["Si", 0.687, 0.439, 15.458], ["Si", 3.349, 1.814, 15.914], ["Mo", 1.136, 2.776, 16.653], ["Si", 3.396, 3.973, 17.201], ["Si", 1.16, 0.546, 17.971], ["Mo", 3.414, 1.698, 18.597], ["Si", 1.158, 2.81, 19.237], ["Si", 3.421, 3.973, 19.88], ["Mo", 1.151, 0.563, 20.562], ["Si", 3.416, 1.684, 21.187], ["Si", 1.152, 2.836, 21.861], ["Mo", 3.416, 3.952, 22.508], ["Si", 1.152, 0.551, 23.151], ["Si", 3.416, 1.703, 23.822], ["Mo", 1.152, 2.821, 24.468]], "upper_crystal": {"fills_the_heights_above_A": 24.788, "vectors_A": [[0.0, -4.5174, 0.0], [4.528, 0.0, 0.0], [-2.264, -1.1347, 1.9591]], "atoms_A": [["Mo", 1.152, 0.576, 20.547], ["Si", 1.152, 2.844, 21.86], ["Si", 1.152, 5.073, 23.151]]}}, "run_times": ["r²SCAN relaxation between two leads, in our DFT code (53 atoms): 12 s on one H200.", "r²SCAN relaxation of a bicrystal and its third vector, in our DFT code, 2 runs (84 to 168 atoms): 70 to 200 s each on 32 vCPUs (AMD EPYC).", "r²SCAN relaxation of a bicrystal and its third vector, in our DFT code, 2 runs (84 to 168 atoms): 9 to 12 s each on one H200.", "r²SCAN relaxation between two leads, in our DFT code, 3 runs (53 to 212 atoms): 38 to 185 s each on 32 vCPUs (AMD EPYC).", "r²SCAN transmission in our DFT code, 3 runs (107 to 428 atoms): 359 to 1,429 s each on one H100.", "PBEsol transmission in our DFT code, 4 runs (107 to 428 atoms): 87 to 618 s each on one H100.", "LAK transmission in our DFT code, 3 runs (107 to 428 atoms): 375 to 2,651 s each on one H100.", "r²SCAN transmission in our DFT code (107 atoms): 742 s on 32 vCPUs (Intel Xeon).", "PBEsol transmission in our DFT code (107 atoms): 229 s on 32 vCPUs (AMD EPYC).", "LAK transmission in our DFT code (107 atoms): 1,507 s on 32 vCPUs (Intel Xeon).", "r²SCAN relaxation of a bicrystal and its third vector, in our DFT code, 2 runs (42 atoms): 14 to 82 s each on 16 vCPUs (AMD EPYC, Intel Xeon).", "r²SCAN transmission in our DFT code (107 atoms): 157 s on one H200.", "LAK transmission in our DFT code (107 atoms): 167 s on one H200."]}